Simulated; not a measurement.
{"formula": "RbNaSnF6", "space_group": "Pbcn", "property": "refractive index and optical absorption", "method": {"name": "r²SCAN by independent particles, moved to HSE06's gap, without excitons, local fields, phonons or spin–orbit coupling", "program": "dft", "known_error": "In our tests on 54 crystals with direct gaps over 1.2 eV, it missed the refractive index measured below the gap by 3% on average, while Abbe numbers were about a quarter too high, and absorption near the edge was often only half the measured."}, "notes": ["The onsets rest on HSE06's gap, which is too narrow in such halides, and leave out excitons, which lower a real edge and so take back part of that error. In our tests on five, that gap lay from 1.5 eV under the measured edge of absorption to 0.3 above it.", "The remaining notes are on the crystal's structure and ground state.", "The gap of a halide in r²SCAN is typically 25 to 35% too narrow, by our tests."], "values": {"refractive_index_at_long_wavelengths": 1.4, "electronic_permittivity": 1.97, "refractive_index_at_589_nm": 1.41, "birefringence_at_long_wavelengths": 0.003, "birefringence_at_589_nm": 0.003, "abbe_number": 94, "onset_of_direct_absorption_at_1_per_μm_eV": 8.06, "onset_above_band_gap_eV": 0.29, "onset_of_direct_absorption_at_10_per_μm_eV": 8.5, "direct_absorption_at_589_nm_per_μm": 0, "efficiency_of_an_ideal_solar_cell_0.5_μm_thick_by_direct_absorption_percent": 0.0}, "structure": {"cell": {"a": 8.118, "b": 13.113, "c": 10.872}, "sites": [["Rb", "4c", 0, 0.069, 0.25], ["Rb", "4c", 0, 0.6297, 0.25], ["Na", "8d", 0.2455, 0.358, 0.0755], ["Sn", "8d", 0.2508, 0.3632, 0.4276], ["F", "8d", 0.0195, 0.3837, 0.4751], ["F", "8d", 0.0177, 0.1621, 0.8821], ["F", "8d", 0.1852, 0.0002, 0.4833], ["F", "8d", 0.2073, 0.2204, 0.3782], ["F", "8d", 0.2088, 0.424, 0.2639], ["F", "8d", 0.2122, 0.1868, 0.0982]], "relaxed_in": "r²SCAN", "starting_structure": "a measured one from the Crystallography Open Database"}, "ground_state": {"method": "r²SCAN", "program": "dft", "energy_above_hull_meV_per_atom": 1, "magnetic_order": "none"}, "notes_on_the_results": {"notes": ["Every transition is moved up by 1.44 eV, which makes the least direct gap 7.78 eV, as in HSE06. That is also its band gap.", "The transition across r²SCAN's least direct gap, at Γ, is forbidden or nearly so: its Kane energy 2|p|²/m is under 0.01 eV. The first transition at that point whose mean Kane energy is 1 eV or more lies 0.46 eV higher.", "Some polarisation reaches 1 per μm at 7.97 eV, and at 8.14 eV all of them do, a spread of 0.17 eV. By axis, it is first reached at 8.14 eV along a, 8.07 eV along b and 7.97 eV along c.", "Up to 15 eV, the mean ε₂, smoothed by 0.1 eV, has peaks of 1.1 at 9.5 eV, 2.0 at 11.6 eV and 1.4 at 13.6 eV."]}, "run_times": {"this_property": ["HSE06 single point with band energies (72 atoms, 4 k-points, bands at 6 k-points): 1.9 min on 32 vCPUs (Intel Xeon).", "r²SCAN single point with independent-particle optics (72 atoms, 16 k-points, 548 bands, k·p interpolation between the k-points): 4.5 min on 16 vCPUs (Intel Xeon).", "r²SCAN single point with independent-particle optics (72 atoms, 16 k-points, 1 k-point for the optics, 158 empty bands): 1.9 min on 16 vCPUs (Intel Xeon).", "Together these used 2.7 vCPU-hours."]}}